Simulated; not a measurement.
{"formula": "Ba6Ag16N", "space_group": "Im-3m", "property": "electric field gradients and quadrupole couplings", "method": {"name": "r²SCAN", "program": "dft", "known_error": "In our tests on 74 crystals, 83 quadrupole couplings of various elements lay typically 10% from the measured ones, and within 25% four times in five, though small ones can be far off."}, "notes": ["The gradients are for atoms at rest. Vzz is the tensor's principal value of largest size. A coupling is the size of eQVzz/h, for the isotope's tabulated quadrupole moment Q (Stone, IAEA, INDC(NDS)-0833, 2021). A site's number counts its element's sites in the structure's order."], "caution": "Some of these results are doubtful; see the notes after them.", "structure": {"cell": {"a": 10.316}, "sites": [["Ba", "12e", 0.2683, 0, 0], ["Ag", "8c", 0.25, 0.25, 0.25], ["Ag", "24h", 0, 0.3325, 0.3325], ["N", "2a", 0, 0, 0]], "relaxed_in": "r²SCAN", "starting_structure": "a guess, made by putting other elements into another crystal's structure, and relaxing or resizing it with learned potentials"}, "values": {"sites": {"Ba": {"Vzz_1e21_V_per_m2": -7.49, "asymmetry": 0.0, "Vzz_axis": "along ⟨100⟩ (towards a neighbouring N)", "isotope": "137Ba", "quadrupole_coupling_size_MHz": 42.8, "highest_NQR_line_MHz": 21.4}, "Ag1": {"Vzz_1e21_V_per_m2": 16.4, "asymmetry": 0.0}, "Ag2": {"Vzz_1e21_V_per_m2": 12.9, "asymmetry": 0.08}, "N": {"Vzz_1e21_V_per_m2": 0.0}}}, "ground_state": {"method": "r²SCAN", "program": "dft", "energy_above_hull_meV_per_atom": 16, "magnetic_order": "none"}, "notes_on_the_results": {"notes": ["Among the atoms of Ba, Vzz lies along 3 different directions.", "At Ag1 and Ag2, a coarser mesh of k-points may change the gradient by up to a quarter, or by 0.04 × 10²¹ V/m² where it is small."]}, "run_times": {"this_property": ["r²SCAN single point with electric field gradients, 2 runs (23 atoms): 22 s (6×6×6 k-mesh) and 23 s (7×7×7 k-mesh) on 16 vCPUs (Intel Xeon)."]}}